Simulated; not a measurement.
{"formula": "KEuPSe4", "space_group": "P2_1/m", "property": "magnetic ground state among collinear orders", "method": {"name": "r²SCAN+rVV10", "program": "dft", "known_error": "On compounds whose moments are Eu's in our tests, it told rightly whether a magnet has a net moment or is an antiferromagnet in 40 of 65, gave a net moment to 25 of the 51 antiferromagnets, and gave moments to all 6 that have no magnetic order. Its competing phases and elements may have used one too. Put on one zero, their energies agreed within 0.13 meV per atom in nine of ten, but about one magnetic run in fifty ended in another state."}, "notes": ["The moments are spins alone, and a site's is that within a sphere whose radius is about 0.4 of its atom's shortest bond.", "r²SCAN can make the volume of a compound of divalent Eu 5% too small.", "r²SCAN puts europium's filled 4f states too high, so the real gap may be much wider than r²SCAN's."], "caution": "Some of these results are doubtful; see the notes after them.", "values": {"magnetic_order": "antiferromagnetic", "kind_of_order_is_decided_in_this_method": false, "net_moment_μB_per_formula_unit": 0.0, "site_moments_μB": {"Eu": [6.83, -6.83]}, "list_of_orders": [{"order": "the ground state's order (spins opposed in half of the Eu–Eu pairs at 4.55 Å, half at 5.31 Å, none at 6.80 Å, all at 6.90 Å and half at 8.49 Å)", "energy_meV_per_magnetic_atom": -0.5}, {"order": "spins opposed in half of the Eu–Eu pairs at 4.55 Å, half at 5.31 Å, all at 6.80 Å, all at 6.90 Å and half at 8.49 Å", "energy_meV_per_magnetic_atom": -0.3}, {"order": "spins opposed in none of the Eu–Eu pairs at 4.55 Å, none at 5.31 Å, none at 6.80 Å, none at 6.90 Å and all at 8.49 Å", "energy_meV_per_magnetic_atom": -0.3}, {"order": "parallel spins", "energy_meV_per_magnetic_atom": 0}]}, "structure": {"cell": {"a": 6.797, "b": 6.902, "c": 8.912, "beta": 107.77}, "sites": [["K", "2e", 0.2266, 0.25, 0.4308], ["Eu", "2e", 0.2715, 0.25, 0.9512], ["P", "2e", 0.702, 0.25, 0.8044], ["Se", "2e", 0.8787, 0.25, 0.0586], ["Se", "2e", 0.9021, 0.25, 0.6514], ["Se", "4f", 0.4938, 0.5042, 0.7583]], "relaxed_in": "r²SCAN+rVV10", "starting_structure": "a measured one from the Crystallography Open Database"}, "ground_state": {"method": "r²SCAN+rVV10", "program": "dft", "energy_above_hull_meV_per_atom": 13}, "notes_on_the_results": {"notes": ["By their coarse meshes of k-points, the list's energies can be several meV off.", "The lowest orders that were compared lie within 1 meV per magnetic atom of each other, so in this method the crystal would order only below about 10 K, if at all, unless other pairs of spins couple more strongly.", "The magnetic order is undecided, since the lowest states are too close to rank with confidence. One of them has a net moment of 7.0 μB per formula unit, and the values are for another. Spins are opposed in half of the Eu–Eu pairs at 4.55 Å and in half at 5.31 Å. The spins form (011) layers 2.1 to 3.2 Å apart, two up and two down. The pairs that Se bridges at over 140° are Eu–Se–Eu at 6.80 Å (150°), all parallel; and Eu–Se–Eu at 6.90 Å (148°), all opposed.", "This is the lowest state found from ten collinear starts. The list's distances and energies, per Eu, are from rougher runs with fewer k-points, on the structure relaxed from parallel spins. With the full k-points, and relaxed only where that promised a gain, this state lies 0.4 meV per Eu below parallel spins. Relaxing this order promised next to no gain, so its structure is the one to which the parallel start relaxed. The list leaves out further states, from 0.0 up."]}}